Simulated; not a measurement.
{"formula": "EuMg2Sb2", "space_group": "P-3m1", "property": "relaxed structure and ground state", "method": {"name": "LDA", "program": "dft", "in_general": "The crystal is relaxed with density functional theory in a plane-wave PAW code, using LDA, the local density approximation, with spin. DFT starts from a learned potential's guess (PET-MAD or PET-OMat) where that lies near the starting structure, and from the starting structure too where the guess goes far. A few collinear magnetic orders are tried wherever a moment survives, and the relaxation keeps the starting symmetry unless such an order lowers it. All this is at 0 K, for perfectly ordered crystals, without zero-point energy, spin–orbit coupling, a Hubbard U or long-range dispersion forces.", "caveats": ["Its PAW files were made for PBE, and in tests two programs' LDA formation energies typically differed by 0.01 eV per atom, and by 0.02 in oxides."]}, "caution": "Some of these results are doubtful; see the notes after them.", "structure": {"cell": {"a": 4.615, "c": 7.398}, "sites": [["Eu", "1a", 0, 0, 0], ["Mg", "2d", "1/3", "2/3", 0.3665], ["Sb", "2d", "1/3", "2/3", 0.7552]], "relaxed_in": "LDA", "starting_structure": "a measured one from the Crystallography Open Database", "before_relaxation": {"space_group": "P-3m1", "cell": {"a": 4.695, "c": 7.724}, "sites": [["Eu", "1a", 0, 0, 0], ["Mg", "2d", "1/3", "2/3", 0.3692], ["Sb", "2d", "1/3", "2/3", 0.7471]]}}, "values": {"volume_Å3_per_atom": 27.29, "density_g_per_cm3": 5.4, "formation_energy_eV_per_atom": -0.782, "band_gap_eV": 0.0, "magnetic_order": "ferromagnetic", "net_spin_moment_μB_per_formula_unit": 6.99, "largest_atomic_spin_moment_μB": 6.81}, "measured": ["Measured at an unlisted temperature: a = 4.695 Å and c = 7.724 Å (Zeitschrift für Naturforschung B 57, 1270, 2002; COD 7222675). The relaxed volume is 7.5% smaller. In the measured cell, the relaxed fractional coordinates put every atom within 0.07 Å of its measured place."], "notes_on_the_results": {"notes": ["Relaxed EuMg₂Sb₂: space group P-3m1, 5 atoms in the primitive cell, 27.29 Å³ per atom, 5.40 g/cm³", "Neighbours: Eu has 6 Sb at 3.22 Å and 6 Mg at 3.80 Å. Mg has 4 Sb (3 at 2.81 and 1 at 2.88 Å), 3 Mg at 3.32 Å and 3 Eu at 3.80 Å. Sb has 4 Mg (3 at 2.81 and 1 at 2.88 Å) and 3 Eu at 3.22 Å.", "Formation energy: −0.782 eV per atom, from bcc Eu (space group Im-3m, antiferromagnetic in LDA), hcp Mg (space group P6_3/mmc) and rhombohedral Sb (space group R-3m).", "Magnetism: undecided, since the lowest states are too close to rank with confidence. One has opposed spins and no net moment, and the results here are for another, which is ferromagnetic, with a net moment of 6.99 μB per formula unit (μ₀M = 0.597 T). The moments within atomic spheres, whose radii are about 0.4 of each atom's shortest bond and so grow with it, are Eu 6.81 μB.", "This is the lowest state found from five collinear starts. On the structure relaxed from parallel spins, rougher runs with fewer k-points give the states these energies in meV per Eu, by the share of Eu–Eu pairs that are opposed: parallel, 0; none at 4.62 Å and all at 7.40 Å, +1.7; 2/3 at 4.62 Å and none at 7.40 Å, +13.9; 2/3 at 4.62 Å and all at 7.40 Å, +14.2. With the full k-points, and relaxed only where that promised a gain, the best other state lies 1.6 meV per Eu higher. The list leaves out further states, from +14.6 up.", "Band gap (LDA): none, as the valence and conduction bands overlap, by at least 0.31 eV. The density of states at the Fermi level, averaged over about 0.1 eV, is 0.21 per eV per atom. Its spin polarisation is 92%, in favour of the majority spin. It is on the verge of being a half-metal, and isn't counted as one: the minority spin has a gap of 0.65 eV, with the Fermi level within 0.05 eV of its upper edge. But LDA puts europium's filled 4f states too high, which often closes a gap, and makes what is said of the two spins unreliable. The electrons here nearly fill whole bands, so the real crystal may well be a semiconductor."], "on_the_method": {"caveats": ["The density of states at the Fermi level, averaged over about 0.1 eV, is 0.21 per eV per atom. Its spin polarisation is 92%, in favour of the majority spin. It is on the verge of being a half-metal, and isn't counted as one: the minority spin has a gap of 0.65 eV, with the Fermi level within 0.05 eV of its upper edge. But LDA puts europium's filled 4f states too high, which often closes a gap, and makes what is said of the two spins unreliable."]}}, "run_times": {"this_calculation": ["LDA single point, 8 runs (spin-polarised): from 4 s (5 atoms, 75 k-points) to 11 s (10 atoms, 144 k-points, light settings) on 4 vCPUs (AMD EPYC), summing to 60 s.", "LDA single point, 2 runs (spin-polarised): 7 s (10 atoms, 450 k-points) and 11 s (20 atoms, 128 k-points, light settings) on 16 vCPUs (AMD EPYC).", "LDA relaxation (5 atoms, 320 k-points, spin-polarised, 5 steps): 10 s on 4 vCPUs (AMD EPYC).", "LDA single point with band energies, 2 runs (5 atoms, 900 k-points, spin-polarised): 7 s (bands at 207 k-points) and 24 s (bands at 667 k-points) on 16 vCPUs (AMD EPYC).", "LDA single point with band energies, 2 runs (5 atoms, 900 k-points, spin-polarised): 8 s (bands at 7 k-points) and 9 s (bands at 19 k-points) on 4 vCPUs (AMD EPYC).", "Together these used 19 vCPU-minutes."]}}